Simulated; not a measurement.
{"formula": "ZnSe2O5", "space_group": "Pbcn", "property": "thermal expansion", "method": {"name": "the quasi-harmonic approximation to first order (Grüneisen's relation), by finite displacements in r²SCAN", "program": "The DFT code for the forces and stresses, with our own scripts for the phonons and their sums", "known_error": "In our test of r²SCAN on 31 insulators without moments, mostly simple and all bonded in three dimensions, the mean coefficient near 300 K was typically 9% from the measured one, and nine in ten were within 20%, while the seven whose axes were compared, all uniaxial, were typically 1 × 10⁻⁶/K off along an axis and 4 at worst, which a crystal that expands more may exceed."}, "notes": ["The phonons are frozen waves at 4 special wavevectors, in supercells of up to 64 atoms, with the crystal pulled and pushed by up to 0.8%.", "The modes and the stiffness are kept as at 0 K, so above 300 K a real crystal's coefficient usually rises further than these do.", "The full quasi-harmonic approximation, which lets the crystal soften as it swells and here, as a simplification, takes each frequency as a straight line in the strain, tends to overshoot in insulators.", "The listed modes are at the volume of 0 K, and their Grüneisen parameters are for pressure from all sides. A single mode's is less sure than a group's, above all at a low frequency.", "Left out are defects, melting and other changes of phase, and any anharmonicity beyond the modes' shift with strain.", "A mean coefficient is over the directions, and at one temperature unless a range is named. The bulk moduli are Reuss's bound. Those at 0 and 300 K are the static lattice's at those temperatures' volumes, so they have only the softening that comes from swelling. The modes are grouped by frequency, and their Grüneisen parameters are weighted by heat capacity. Those, the thermal pressures and any compliances are at the volume of 0 K with zero-point motion, and the mean coefficient is the thermal pressure over three times the modulus there.", "Wavevectors q are in the reciprocal axes of the conventional cell.", "The remaining notes are on the crystal's structure and ground state.", "The gap in r²SCAN is typically 20 to 30% too narrow, by our tests."], "caution": "Some of these results are doubtful; see the notes after them.", "values": {"mean_linear_expansion_at_300_K_1e-6_per_K": 10.5, "expansion_by_axis_at_300_K_1e-6_per_K": {"a": 5.2, "b": 6.6, "c": 19.8}, "thermal_pressure_by_axis_at_300_K_MPa_per_K": {"a": 1.9, "b": 2.1, "c": 2.2}, "compliances_at_0_K_per_TPa": {"S11": 12.9, "S22": 11.8, "S33": 20.1, "S12": -2.32, "S13": -6.3, "S23": -6.29}, "mean_linear_expansion_by_temperature_1e-6_per_K": {"100 K": 5.7, "200 K": 9.0, "300 K": 10.5, "400 K": 11.3, "500 K": 11.7, "700 K": 12.1, "1000 K": null, "1300 K": null}, "mean_linear_expansion_from_300_to_1000_K_1e-6_per_K": null, "fully_quasi_harmonic_expansion_at_300_K_1e-6_per_K": 11.0, "mean_gruneisen_parameter_at_300_K": 0.89, "mean_frequency_by_third_of_the_modes_cm-1": {"lowest": 116, "middle": 273, "highest": 635}, "gruneisen_parameter_by_third_of_the_modes": {"lowest": 1.0, "middle": 0.9, "highest": 0.6}, "part_of_mean_expansion_by_third_of_the_modes_1e-6_per_K": {"lowest": 4.9, "middle": 4.0, "highest": 1.6}, "thermal_pressure_at_300_K_MPa_per_K": 2.1, "zero_point_swelling_percent_of_volume": 0.76, "volume_at_300_K_Å3_per_atom": 13.61, "density_at_300_K_g_per_cm3": 4.63, "static_bulk_modulus_GPa": 69, "bulk_modulus_at_0_K_GPa": 67, "bulk_modulus_at_300_K_GPa": 65, "heat_capacity_at_constant_pressure_at_300_K_J_per_K_mol_atoms": 19.6, "specific_heat_at_300_K_J_per_g_K": 0.516, "calculated_wavevectors": [{"at": "q = (0, 1/2, 0)", "percent_of_zone": 25.0, "modes_as_cm-1_and_gruneisen_parameter": [[37, 0.2], [37, 0.2], [40, 1.5], [40, 1.5], [66, -1.7], [66, -1.7], [75, 1.2], [75, 1.2], [86, -0.1], [86, -0.1], [108, 1.1], [108, 1.1], [113, 0.8], [113, 0.8], [113, 1.9], [113, 1.9], [116, 0.9], [116, 0.9], [139, 0.7], [139, 0.7], [147, 1.3], [147, 1.3], [151, 0.6], [151, 0.6], [151, 0.7], [151, 0.7], [152, 0.4], [152, 0.4], [165, 1.3], [165, 1.3], [169, 0.9], [169, 0.9], [173, 1.29], [173, 1.29], [181, 0.46], [181, 0.46], [188, 0.83], [188, 0.83], [199, 1.93], [199, 1.93], [206, 0.66], [206, 0.66], [219, 2.52], [219, 2.52], [230, 0.5], [230, 0.5], [249, 0.38], [249, 0.38], [271, 0.81], [271, 0.81], [282, 1.54], [282, 1.54], [303, 0.93], [303, 0.93], [331, 0.76], [331, 0.76], [365, 0.56], [365, 0.56], [365, 0.63], [365, 0.63], [383, 1.05], [383, 1.05], [416, 0.8], [416, 0.8], [418, 0.96], [418, 0.96], [435, 0.46], [435, 0.46], [443, 0.9], [443, 0.9], [443, 0.75], [443, 0.75], [499, 1.22], [499, 1.22], [499, 0.32], [499, 0.32], [518, 0.49], [518, 0.49], [545, 0.97], [545, 0.97], [704, 0.57], [704, 0.57], [753, 0.49], [753, 0.49], [754, 0.52], [754, 0.52], [786, 0.34], [786, 0.34], [805, 0.27], [805, 0.27], [836, 0.43], [836, 0.43], [837, 0.33], [837, 0.33], [894, 0.23], [894, 0.23]]}, {"at": "q = (1/2, 1/2, 0)", "percent_of_zone": 25.0, "modes_as_cm-1_and_gruneisen_parameter": [[58, 1.3], [58, 1.3], [64, 0.3], [64, 0.3], [81, 0.6], [81, 0.6], [83, 1.2], [83, 1.2], [97, 1.5], [97, 1.5], [102, 1.2], [102, 1.2], [104, 0.7], [104, 0.7], [111, 1.4], [111, 1.4], [119, 1.8], [119, 1.8], [135, 2.0], [135, 2.0], [138, 1.0], [138, 1.0], [140, 0.9], [140, 0.9], [149, 1.1], [149, 1.1], [157, 1.1], [157, 1.1], [168, 1.0], [168, 1.0], [176, 1.2], [176, 1.2], [176, 0.27], [176, 0.27], [180, 1.19], [180, 1.19], [191, 0.27], [191, 0.27], [193, 0.93], [193, 0.93], [201, -0.04], [201, -0.04], [207, 1.0], [207, 1.0], [221, 1.09], [221, 1.09], [237, 1.43], [237, 1.43], [271, 0.79], [271, 0.79], [285, 0.65], [285, 0.65], [319, 1.03], [319, 1.03], [331, 1.0], [331, 1.0], [364, 0.82], [364, 0.82], [378, 0.9], [378, 0.9], [404, 0.94], [404, 0.94], [404, 0.94], [404, 0.94], [422, 0.69], [422, 0.69], [431, 0.81], [431, 0.81], [437, 0.71], [437, 0.71], [442, 0.86], [442, 0.86], [500, 0.37], [500, 0.37], [504, 0.56], [504, 0.56], [529, 1.02], [529, 1.02], [552, 0.82], [552, 0.82], [704, 0.54], [704, 0.54], [731, 0.5], [731, 0.5], [765, 0.39], [765, 0.39], [782, 0.41], [782, 0.41], [809, 0.24], [809, 0.24], [838, 0.47], [838, 0.47], [854, 0.29], [854, 0.29], [861, 0.28], [861, 0.28]]}, {"at": "q = (0, 1/2, 1/2)", "percent_of_zone": 25.0, "modes_as_cm-1_and_gruneisen_parameter": [[66, 1.2], [66, 1.2], [66, 1.2], [66, 1.2], [84, 1.5], [84, 1.5], [84, 1.5], [84, 1.5], [98, 1.5], [98, 1.5], [98, 1.5], [98, 1.5], [110, 0.5], [110, 0.5], [110, 0.5], [110, 0.5], [127, 0.9], [127, 0.9], [127, 0.9], [127, 0.9], [139, 1.5], [139, 1.5], [139, 1.5], [139, 1.5], [146, 1.4], [146, 1.4], [146, 1.4], [146, 1.4], [162, 0.4], [162, 0.4], [162, 0.4], [162, 0.4], [183, 1.7], [183, 1.7], [183, 1.7], [183, 1.7], [195, 0.38], [195, 0.38], [195, 0.38], [195, 0.38], [207, 0.85], [207, 0.85], [207, 0.85], [207, 0.85], [238, 0.9], [238, 0.9], [238, 0.9], [238, 0.9], [273, 0.91], [273, 0.91], [273, 0.91], [273, 0.91], [325, 0.87], [325, 0.87], [325, 0.87], [325, 0.87], [368, 0.77], [368, 0.77], [368, 0.77], [368, 0.77], [402, 0.88], [402, 0.88], [402, 0.88], [402, 0.88], [433, 0.73], [433, 0.73], [433, 0.73], [433, 0.73], [446, 0.85], [446, 0.85], [446, 0.85], [446, 0.85], [501, 0.51], [501, 0.51], [501, 0.51], [501, 0.51], [527, 0.95], [527, 0.95], [527, 0.95], [527, 0.95], [712, 0.54], [712, 0.54], [712, 0.54], [712, 0.54], [776, 0.47], [776, 0.47], [776, 0.47], [776, 0.47], [831, 0.34], [831, 0.34], [831, 0.34], [831, 0.34], [847, 0.26], [847, 0.26], [847, 0.26], [847, 0.26]]}, {"at": "q = (1/2, 1/2, 1/2)", "percent_of_zone": 25.0, "modes_as_cm-1_and_gruneisen_parameter": [[58, 0.6], [58, 0.6], [58, 0.6], [58, 0.6], [75, 0.6], [75, 0.6], [75, 0.6], [75, 0.6], [101, 1.4], [101, 1.4], [101, 1.4], [101, 1.4], [113, 1.1], [113, 1.1], [113, 1.1], [113, 1.1], [128, 0.6], [128, 0.6], [128, 0.6], [128, 0.6], [145, 1.0], [145, 1.0], [145, 1.0], [145, 1.0], [157, 1.1], [157, 1.1], [157, 1.1], [157, 1.1], [161, 1.0], [161, 1.0], [161, 1.0], [161, 1.0], [176, 0.72], [176, 0.72], [176, 0.72], [176, 0.72], [197, 1.07], [197, 1.07], [197, 1.07], [197, 1.07], [209, 1.49], [209, 1.49], [209, 1.49], [209, 1.49], [226, 0.77], [226, 0.77], [226, 0.77], [226, 0.77], [281, 1.01], [281, 1.01], [281, 1.01], [281, 1.01], [316, 0.96], [316, 0.96], [316, 0.96], [316, 0.96], [374, 0.86], [374, 0.86], [374, 0.86], [374, 0.86], [394, 0.75], [394, 0.75], [394, 0.75], [394, 0.75], [429, 0.67], [429, 0.67], [429, 0.67], [429, 0.67], [437, 0.96], [437, 0.96], [437, 0.96], [437, 0.96], [501, 0.42], [501, 0.42], [501, 0.42], [501, 0.42], [538, 0.92], [538, 0.92], [538, 0.92], [538, 0.92], [711, 0.52], [711, 0.52], [711, 0.52], [711, 0.52], [777, 0.45], [777, 0.45], [777, 0.45], [777, 0.45], [834, 0.29], [834, 0.29], [834, 0.29], [834, 0.29], [842, 0.32], [842, 0.32], [842, 0.32], [842, 0.32]]}]}, "structure": {"cell": {"a": 6.801, "b": 10.436, "c": 6.055}, "sites": [["Zn", "4c", 0, 0.0597, 0.25], ["Se", "8d", 0.1319, 0.3453, 0.0296], ["O", "4c", 0, 0.4309, 0.25], ["O", "8d", 0.1579, 0.0668, 0.5448], ["O", "8d", 0.1951, 0.2097, 0.1569]], "relaxed_in": "r²SCAN", "starting_structure": "a calculated one from the Materials Project"}, "ground_state": {"method": "r²SCAN", "program": "dft", "energy_above_hull_meV_per_atom": 0, "magnetic_order": "none"}, "notes_on_the_results": {"notes": ["As a check, a set that samples the zone more coarsely (one special wavevector, in a supercell of 64 atoms) gives a mean coefficient of 10.6 × 10⁻⁶/K and a mean Grüneisen parameter of 0.89, both at 300 K. Along an axis the two sets' coefficients differ by up to 1.3 × 10⁻⁶/K. Both sets were chosen by the learned potentials PET-OMAD and PET-MAD, which give 7.9 and 12.8 × 10⁻⁶/K for the mean coefficient at 300 K, on structures that the potentials relaxed and DFT didn't.", "By 1000 K its length along an axis has changed by over 1.7%, beyond which this first-order theory isn't trusted. At face value, and if the crystal stays solid, its mean coefficients in 10⁻⁶/K are 12.4 at 1000 K, 12.5 at 1300 K and an average of 11.9 from 300 to 1000 K, none of which is counted as a result.", "In the coarser set of wavevectors, the Grüneisen parameters of the groups of modes differ by up to 0.06, and their mean frequencies by up to 1%.", "Modes with a negative Grüneisen parameter cancel 1% of what the rest adds to the mean coefficient. In the coarser set that share is 0%.", "In DFT the crystal has no imaginary mode at the wavevectors that were calculated for these numbers, near the volume that zero-point motion gives it. It is stable throughout the zone in the learned potentials PET-OMAD, PET-MAD and PET-OMat, on structures that the potentials relaxed and DFT didn't.", "A separate calculation of its harmonic spectrum, by frozen waves, found no imaginary mode at its own wavevectors."]}, "run_times": {"this_property": ["The learned potential PET-OMAD, relaxation, and quasi-harmonic phonons in supercells (32-atom unit cell): 4.0 min on 16 vCPUs (AMD EPYC).", "The learned potential PET-MAD, relaxation, and quasi-harmonic phonons in supercells (32-atom unit cell): 4.9 min on 16 vCPUs (Intel Xeon).", "The learned potential PET-OMat, relaxation, and quasi-harmonic phonons in supercells (32-atom unit cell): 4.4 min on 16 vCPUs (AMD EPYC).", "r²SCAN single point, 404 runs: from 7 s (32 atoms, 75 k-points) to 42 s (64 atoms, 12 k-points) on 16 vCPUs, summing to 2.2 h.", "Together these used 38 vCPU-hours."]}}